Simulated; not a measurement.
{"material": "P6₃/mmc Cr₂AlC(0001) on Pnma TiSi(001)", "family": "joints between two conductors", "design": {"substrate": "TiSi", "film": "Cr2AlC", "fit": 1}, "method": "One abrupt interface between two stoichiometric slabs in vacuum, at 0 K, with the film strained to the substrate. Indices are on the axes of each space group's standard setting. Each crystal was relaxed beforehand in r²SCAN+rVV10 in VASP. The learned potential PET-MAD ranked its faces and endings, and with D3 chose the arrangement, and but for magnetic metals and some other magnets set the film's thinning and inner displacements and each slab's far face, which DFT holds as they are. r²SCAN+rVV10 in our DFT code (PAW, 480 eV, dipole correction) relaxed up to 6 Å on each side of the interface, and the same atoms of each slab alone, for up to three pairs of endings. The values are those of the pair with the highest work of separation less the cost of its two cuts, which is the potential's less what the bare slabs gain in DFT.", "check_against_measurements": {"summary": "The works were compared with published values for 30 pairs. The 6 pairs of solid elements, whose values rest on estimated surface energies, were 0.27 J/m² off (root mean square), but the 24 of a metal on a carbide, nitride or boride, mostly measured as liquid drops and then raised by 28% (the median by which the solid metals' calculated surface energies exceed their liquids' measured surface tensions), were 1.3 J/m² too high on average, and their differences hardly beat predicting none (1.15 against 1.26 J/m²). The work functions of 41 faces, nearly all of elements, were 0.31 eV off, and 0.11 eV too low on average. Works between other compounds, and the distance, are unchecked. About a fifth of the library was added after this comparison: most of its magnets, ordered alloys and semimetals, every crystal of over 24 atoms, and those with Pr, Nd or a noble gas.", "properties": {"work of separation": {"bar": "missed, with an error in a change of 1.18 J/m², against a bar of 0.45 and 1.44 for predicting no change", "least_change_taken_as_resolved": "1.45 J/m²"}, "contact potential": {"bar": "missed, with an error in a change of 0.41 eV, against a bar of 0.30 and 0.82 for predicting no change", "least_change_taken_as_resolved": "0.45 eV"}}}, "warnings": ["Cr₂AlC is taken to have no magnetic order, and so has no spin here, whether or not r²SCAN would give it a moment.", "Nothing tests how far the two crystals would react in time, or whether this interface could be grown. Other faces, endings or oxygen contents can give very different values."], "substrate": {"formula": "TiSi", "space_group": "Pnma", "lattice_lengths_A": [6.5, 3.627, 4.988], "face": "(001)", "cells_in_the_ending": 1, "outer_planes_before_relaxing": "TiSi, TiSi at 1.2 Å, TiSi at 2.5 Å", "on_the_relaxed_bare_face": "each element's outermost atom lies at a depth of 0.0 Å for Si and 0.1 Å for Ti", "bare_work_function_eV": 3.98}, "film": {"formula": "Cr2AlC", "space_group": "P6_3/mmc", "lattice_lengths_A": [2.824, 2.824, 12.603], "face": "(0001)", "cells_in_the_ending": 1, "outer_planes_before_relaxing": "Cr, C at 1.1 Å, Cr at 2.1 Å", "on_the_relaxed_bare_face": "each element's outermost atom lies at a depth of 0.0 Å for Cr, 1.0 Å for C and 4.2 Å for Al", "note": "The lattice lengths are the unstrained crystal's, and the bare levels the strained film's.", "bare_work_function_eV": 4.76}, "fit": "7 cells of Cr₂AlC(0001) on 2 of TiSi(001), with [1-540] along [010], in 47.1 Å² and 96 atoms; the film is strained by +0.4% and −2.9% in the plane and +0.6% along its normal", "values": {"work_of_separation_J_per_m2": 4.25, "shortest_distance_across_A": 2.34, "contact_potential_eV": 0.78}, "standard_errors": {}, "definitions": {"work_of_separation_J_per_m2": "The energy to part the interface into two relaxed slabs, with the film still strained.", "shortest_distance_across_A": "The shortest distance between an atom of the substrate and one of the film.", "contact_potential_eV": "The film's work function less the substrate's, on the bare faces that join."}, "search": ["the learned potential PET-MAD, with D3's dispersion, relaxed 32 placings of 2 pairs of endings, and has a work of separation of 4.45 J/m² for this one", "TiSi ends, before relaxing and in one cell of its face, in TiSi, TiSi at 1.2 Å, TiSi at 2.5 Å", "Cr₂AlC ends, before relaxing and in one cell of its face, in Cr, C at 1.1 Å, Cr at 2.1 Å"], "other_endings": [], "bonding": "shortest distance across 2.34 Å (Cr–Si, the film's atom first); contacts within 1.17 times their covalent radii and 0.7 Å of both atoms' shortest: Cr–Si 19.1 per nm² at 2.34–2.91 Å, Cr–Ti 14.8 per nm² at 2.42–3.14 Å", "structure": {"cell_A": [[-7.254, 0.0, 0.0], [-3.627, -6.5, 0.0], [0.0, 0.0, 38.4]], "symbols": "Ti Si Si Ti Ti Si Si Ti Ti Si Si Ti Ti Si Si Ti Ti Si Si Ti Ti Si Si Ti Ti Si Si Ti Ti Si Si Ti Ti Si Si Ti Ti Si Si Ti Al Cr C Cr Al Cr C Cr Al Cr C Cr Al Cr C Cr Al Cr C Cr Al Cr C Cr Al Cr C Cr Al Cr C Cr Al Cr C Cr Al Cr C Cr Al Cr C Cr Al Cr C Cr Al Cr C Cr Al Cr C Cr", "substrate_atoms": 40, "positions_from_the_learned_potential_A": [[-6.35, -4.59, 7.53], [-4.53, -6.28, 7.43], [-4.54, -2.95, 8.35], [-6.35, -1.12, 8.59], [-4.54, -5.34, 9.88], [-6.35, -3.52, 9.91], [-6.35, -0.29, 10.99], [-4.53, -2.1, 11.04], [-6.35, -4.39, 12.32], [-4.53, -6.21, 12.41], [-4.53, -2.96, 13.46], [-6.35, -1.16, 13.52], [-4.53, -5.35, 14.81], [-6.35, -3.54, 14.89], [-6.31, -0.24, 15.91], [-4.53, -2.1, 15.98], [-6.37, -4.43, 17.35], [-4.53, -6.17, 17.51], [-4.52, -3.04, 18.37], [-6.32, -1.3, 18.19], [-2.72, -4.59, 7.53], [-8.16, -6.28, 7.43], [-8.16, -2.95, 8.35], [-2.72, -1.12, 8.59], [-8.16, -5.34, 9.88], [-2.72, -3.52, 9.91], [-2.72, -0.29, 10.99], [-8.16, -2.1, 11.04], [-2.72, -4.39, 12.32], [-8.16, -6.21, 12.41], [-8.16, -2.96, 13.46], [-2.72, -1.16, 13.52], [-8.16, -5.33, 14.8], [-2.72, -3.54, 14.9], [-2.75, -0.22, 15.92], [-8.17, -2.09, 16.0], [-2.68, -4.47, 17.37], [-8.13, -6.06, 18.21], [-8.13, -3.02, 18.41], [-2.66, -1.32, 18.19], [-6.93, -1.46, 30.97], [-10.05, -6.41, 28.79], [-0.73, -0.22, 27.72], [-6.95, -1.46, 26.63], [-10.07, -6.41, 24.52], [-6.95, -1.43, 22.43], [-0.72, -0.17, 21.28], [-10.01, -6.34, 20.18], [-6.41, -4.24, 30.97], [-5.9, -2.69, 28.79], [-7.46, -3.01, 27.72], [-6.43, -4.25, 26.63], [-5.93, -2.71, 24.52], [-6.42, -4.29, 22.4], [-7.47, -3.02, 21.41], [-5.95, -2.74, 20.27], [-4.34, -2.38, 30.97], [-3.83, -0.84, 28.79], [-5.39, -1.15, 27.72], [-4.36, -2.39, 26.63], [-3.86, -0.85, 24.52], [-4.39, -2.4, 22.41], [-5.44, -1.14, 21.33], [-3.9, -0.86, 20.25], [-3.82, -5.17, 30.97], [-3.31, -3.62, 28.79], [-4.87, -3.94, 27.72], [-3.84, -5.18, 26.63], [-3.34, -3.64, 24.53], [-3.85, -5.17, 22.39], [-4.86, -3.96, 21.3], [-3.27, -3.57, 20.26], [-9.0, -3.31, 30.97], [-1.24, -1.76, 28.79], [-2.8, -2.08, 27.72], [-9.02, -3.32, 26.63], [-1.27, -1.77, 24.53], [-9.02, -3.33, 22.45], [-2.81, -2.07, 21.38], [-1.23, -1.76, 20.35], [-8.49, -6.1, 30.97], [-7.98, -4.55, 28.79], [-9.54, -4.86, 27.72], [-8.51, -6.11, 26.63], [-8.0, -4.57, 24.53], [-8.5, -6.09, 22.41], [-9.52, -4.85, 21.33], [-7.98, -4.55, 20.21], [-2.27, -0.53, 30.97], [-5.39, -5.48, 28.79], [-6.95, -5.79, 27.72], [-2.29, -0.54, 26.63], [-5.41, -5.5, 24.52], [-2.29, -0.5, 22.4], [-6.91, -5.8, 21.26], [-5.38, -5.48, 20.09]], "relaxed_positions_A": [[-6.35, -4.59, 7.53], [-4.53, -6.28, 7.43], [-4.54, -2.95, 8.35], [-6.35, -1.12, 8.59], [-4.54, -5.34, 9.88], [-6.35, -3.52, 9.91], [-6.35, -0.29, 10.99], [-4.53, -2.1, 11.04], [-6.35, -4.39, 12.32], [-4.53, -6.21, 12.41], [-4.53, -2.96, 13.46], [-6.35, -1.14, 13.53], [-4.55, -5.35, 14.82], [-6.35, -3.53, 14.92], [-6.32, -0.23, 15.94], [-4.54, -2.09, 15.98], [-6.37, -4.42, 17.36], [-4.54, -6.17, 17.5], [-4.51, -3.01, 18.37], [-6.35, -1.3, 18.23], [-2.72, -4.59, 7.53], [-8.16, -6.28, 7.43], [-8.16, -2.95, 8.35], [-2.72, -1.12, 8.59], [-8.16, -5.34, 9.88], [-2.72, -3.52, 9.91], [-2.72, -0.29, 10.99], [-8.16, -2.1, 11.04], [-2.72, -4.39, 12.32], [-8.16, -6.21, 12.41], [-8.16, -2.96, 13.46], [-2.72, -1.14, 13.54], [-8.16, -5.33, 14.81], [-2.73, -3.54, 14.93], [-2.77, -0.21, 15.96], [-8.18, -2.06, 16.0], [-2.69, -4.47, 17.43], [-8.14, -6.08, 18.22], [-8.14, -3.03, 18.42], [-2.64, -1.31, 18.23], [-6.91, -1.45, 30.95], [-10.02, -6.41, 28.77], [-0.7, -0.22, 27.7], [-6.93, -1.46, 26.6], [-10.05, -6.42, 24.51], [-6.93, -1.44, 22.44], [-0.69, -0.19, 21.28], [-9.98, -6.36, 20.22], [-6.39, -4.24, 30.95], [-5.88, -2.69, 28.77], [-7.44, -3.01, 27.7], [-6.41, -4.25, 26.6], [-5.92, -2.72, 24.51], [-6.39, -4.29, 22.41], [-7.44, -3.03, 21.41], [-5.92, -2.74, 20.28], [-4.32, -2.38, 30.95], [-3.81, -0.83, 28.77], [-5.37, -1.15, 27.7], [-4.34, -2.39, 26.6], [-3.84, -0.86, 24.51], [-4.36, -2.4, 22.41], [-5.4, -1.15, 21.34], [-3.86, -0.84, 20.27], [-3.8, -5.17, 30.95], [-3.29, -3.62, 28.77], [-4.85, -3.93, 27.7], [-3.82, -5.18, 26.6], [-3.33, -3.65, 24.52], [-3.83, -5.18, 22.39], [-4.84, -3.97, 21.3], [-3.25, -3.59, 20.28], [-8.98, -3.31, 30.95], [-1.22, -1.76, 28.77], [-2.78, -2.08, 27.7], [-9.0, -3.32, 26.6], [-1.25, -1.77, 24.52], [-9.0, -3.33, 22.45], [-2.8, -2.07, 21.38], [-1.21, -1.78, 20.37], [-8.46, -6.1, 30.95], [-7.95, -4.55, 28.77], [-9.51, -4.86, 27.7], [-8.48, -6.1, 26.6], [-7.98, -4.58, 24.51], [-8.48, -6.1, 22.42], [-9.5, -4.85, 21.35], [-7.96, -4.56, 20.24], [-2.24, -0.52, 30.95], [-5.36, -5.48, 28.77], [-6.92, -5.79, 27.7], [-2.26, -0.53, 26.6], [-5.39, -5.5, 24.51], [-2.26, -0.51, 22.4], [-6.9, -5.8, 21.28], [-5.35, -5.5, 20.12]], "largest_force_eV_per_A": 0.053}, "run_times": ["structure search with the learned potential PET-MAD and D3 (96 atoms): 119 s on 16 vCPUs (AMD EPYC).", "r²SCAN+rVV10 relaxation of a slab in our DFT code, 3 runs (40 to 96 atoms): 86 to 241 s each on 16 vCPUs (AMD EPYC, Intel Xeon).", "r²SCAN+rVV10 single point of a slab in our DFT code, 3 runs (40 to 96 atoms): 49 to 258 s each on 16 vCPUs (Intel Xeon)."]}